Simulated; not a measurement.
{"film": "amorphous In–Ga–Zn oxide (In:Ga:Zn = 2:1:1)", "defect": "one H in an oxygen vacancy", "method": "Plane-wave PAW DFT in VASP 6.6.1, with the potentials In_d, Ga_d_GW, Zn, O and H, at 450 eV, in a periodic amorphous cell of about 72 metal atoms, made self-consistent at the one k-point (¼, ¼, ¼). Each run begins with a rough one in PBEsol, which in a charged cell gives a BRMIX warning, as it starts from neutral atoms. Every run is a single point at a structure that r²SCAN relaxed in our DFT code, in a cell that a learned potential had quenched. A defect's structure is a minimum from a search about one site. It needn't be the lowest there, nor its charge the stable one. The cell has one defect for about 100 O, and a uniform background cancels any charge. Its O are matched to the perfect film's by the least movement, which also names any vacant site, and a distance from the defect is from the nearest of that site and its H. r²SCAN and LAK are meta-GGAs, and HSE06 is a screened hybrid. A shift is a core electron's binding energy, as XPS sees it, less its element's mean in the perfect cell. An initial-state shift has no hole, and is that of the depth of r²SCAN's 1s level, for the metals too. A shift with the hole comes from the cost in total energy of taking an electron from one atom's O 1s, In 3d, Ga 2p or Zn 2p shell and out of the cell, while the valence electrons relax, without spin, and the atoms and the other core electrons are held. That cost less the 1s level's depth is set against its mean over eight O, or two atoms of that metal, drawn at random from the perfect cell, and the difference is added to the initial-state shift. A defect's cell is aligned with the perfect one on the levels of the half of the atoms that lie furthest from the defect. The atoms described are any hydroxyl's O, the nearest metal to any H on metal and, where electrons are trapped, the nearby metal or pair of metals whose spheres gain most s electrons in r²SCAN. Beside an H, those must also match the metals that hold the electrons in our DFT code. If that leaves no O or no metal, the most changed one is added, which is that within 4 Å whose 1s level the defect moves most, up or down. In, Ga and Zn count as bonded to O within 2.65, 2.35 and 2.5 Å, and to H within 2.45, 2.2 and 2.25, and H to O within 1.3.", "film's_making": "The film is modelled by 8 cubic, periodic and stoichiometric cells of 171 atoms, with no surface and no hydrogen of their own. A learned potential cooled each from a melt, at 10 K/ps from 1,900 to 700 K, at no pressure. r²SCAN relaxed the cells to zero pressure, though a cube keeps a shear stress of about 1 GPa, and aged them: it put a vacancy (neutral, and +2) or a proton at each O, or a hydride beside each metal atom, relaxed, undid that and relaxed again, and kept any form that was over 0.04 eV lower with no O–O or metal–metal bond. A wider search can still find lower ones. A sputtered or ALD film isn't made so, and its structure may differ.", "known_errors": "An initial-state shift can have the wrong sign beside a defect: in our first 450 or so defects, r²SCAN's hole added 0.4 to 1.0 eV at a hydroxyl, and took 0.3 to 1.0 eV from a metal with trapped electrons, 0.2 ± 0.1 from a hydride's metal and 0.1 ± 0.2 from an O beside a vacancy. Beside a charged defect that was alone, with no free carriers, the shifts would be roughly 0.2 eV higher for each positive charge and lower for each negative one, which can be 100% of them, and that isn't added. The few drawn atoms leave the zero of the shifts with a hole unsure by about 0.04 eV, or 8% of a shift of 0.5 eV. In five defects' cells, a cutoff of 600 eV or four k-points moved r²SCAN's shifts by at most 0.01 eV, or 2% of their mean size. Between gases, such shifts were within about 5% of those of PySCF with all electrons, though each metal had only two or three gases. No larger cell was tried, and no second code has repeated a film.", "lab_check": "Against hydroxyls' measured O 1s shifts in eight crystalline hydroxides and oxyhydroxides, r²SCAN's were 14% (0.16 eV) off on average, mostly too small, which passes our bar of 25%. LAK's and HSE06's were 12% off. In amorphous InGaZnO₄, ZnGa₂O₄ and ZnAl₂O₄, seven separations of O 1s from a metal's line, less the same in that metal's own oxide, were 92% (0.23 eV) off in r²SCAN, which misses that bar, though the sources themselves scatter by 0.1 to 0.3 eV. The shifts of metal–metal bonds in GaSe and InSe had the right sign and were 33% too small, but are too few for a test. No shift at a vacancy or a hydride was checked.", "series": "XPS shifts: single H atoms in oxygen vacancies in amorphous In–Ga–Zn oxide (In:Ga:Zn = 2:1:1)", "cell": {"name": "cell 2, site 152, from a later search", "atoms_with_no_defect": "In36 Ga18 Zn18 O99", "side_Å": 13.01, "film's_density_g/cm³": 6.1}, "charge": "−1", "hydrogen_is": "H on metal", "metals_about_the_vacant_site_in_the_perfect_film": "InGa2", "atoms_within_4_Å_of_the_defect_or_described_below,_by_their_numbers_in_this_cell,_xyz_in_Å": "the vacant site: 2.05 0.27 0.96; H 170: 0.00 0.00 0.00; Ga 43: 0.82 -1.30 0.15; Ga 49: 2.57 1.57 -0.02; In 16: 1.41 1.16 2.31; O 124: -0.70 1.31 2.04; O 89: -0.27 -2.42 -0.88; O 158: 4.37 1.38 0.47; O 114: 2.46 -1.75 -0.76; O 131: 1.22 -2.26 1.76; In 28: -1.80 2.08 0.44; O 140: 2.18 1.26 -1.79; O 128: 1.80 3.22 0.44; Ga 40: -2.00 -1.91 -1.26; Zn 69: 1.99 -1.61 3.55; In 30: 5.17 -0.19 1.65; Zn 61: -2.00 -0.09 2.61; O 134: 1.25 0.08 4.16; O 79: 2.59 2.63 3.35; O 167: -3.11 -1.39 0.05; O 121: -3.10 1.18 -0.93; O 74: -0.84 3.17 -1.24; O 145: 4.42 0.35 3.56; O 153: 4.54 -2.18 1.57; In 3: 3.11 -0.48 -2.44; O 88: -2.14 -1.04 -2.89; In 25: 2.86 -3.44 0.74; O 80: -1.93 -1.97 2.69; O 105: -0.30 1.37 -3.74", "about_this_form": ["A wider search in r²SCAN has since found a lower form at this site and charge.", "In r²SCAN this form's highest filled level lies over the conduction edge or within 0.3 eV of it, so in a larger cell the band may take its electrons.", "Its H is bonded as at charge +1, and metals nearby trap the two further electrons. Except in Ga-rich films with no In, such forms nearly always lie over their site's form at +1 in HSE06, even with the Fermi level at the conduction edge."], "atoms": [{"line": "O 1s of atom 128", "is": "the most changed O within 4 Å", "neighbours_(and_how_many_O_each_metal_has)": "Ga at 1.88 Å (3 O), In at 2.10 Å (5 O), In at 2.15 Å (5 O)", "from_the_defect_Å": 3.01, "in_the_perfect_film": "Ga at 1.87 Å (4 O), In at 2.14 Å (5 O), In at 2.22 Å (5 O), In at 2.53 Å (6 O)", "moved_from_there_Å": 0.24, "initial-state_shift_in_r²SCAN_eV": 0.01, "of_which_the_change_from_the_perfect_film_eV": -0.45, "shift_with_the_hole_eV": {"r²SCAN": -0.24, "LAK": -0.26, "HSE06": -0.25}}, {"line": "Ga 2p of atom 43", "is": "the nearest metal to an H on metal", "neighbours": "O at 1.87, 1.91 and 1.92 Å; H at 1.55 Å; nearest metal In at 3.01 Å", "from_the_defect_Å": 1.55, "in_the_perfect_film": "O at 1.80, 1.83, 1.90 and 1.97 Å; nearest metal In at 2.94 Å", "moved_from_there_Å": 0.38, "initial-state_shift_in_r²SCAN_eV": 0.36, "of_which_the_change_from_the_perfect_film_eV": 0.15, "shift_with_the_hole_eV": {"r²SCAN": 0.12, "LAK": 0.11, "HSE06": 0.1}}, {"line": "In 3d of atom 16", "is": "a metal with a share of the trapped electrons", "neighbours": "O at 2.13, 2.15 and 2.16 Å; nearest metal Ga at 2.64 Å", "from_the_defect_Å": 1.73, "in_the_perfect_film": "O at 2.09, 2.10, 2.12, 2.15, 2.25 and 2.53 Å; nearest metal Ga at 3.08 Å", "moved_from_there_Å": 0.46, "s_electrons_gained_in_r²SCAN": 0.18, "initial-state_shift_in_r²SCAN_eV": 0.17, "of_which_the_change_from_the_perfect_film_eV": 0.12, "shift_with_the_hole_eV": {"r²SCAN": -0.46, "LAK": -0.46, "HSE06": -0.5}}, {"line": "Ga 2p of atom 49", "is": "a metal with a share of the trapped electrons", "neighbours": "O at 1.84, 1.87 and 1.88 Å; nearest metal In at 2.64 Å", "from_the_defect_Å": 1.71, "in_the_perfect_film": "O at 1.81, 1.84, 1.87 and 1.88 Å; nearest metal In at 3.08 Å", "moved_from_there_Å": 0.21, "s_electrons_gained_in_r²SCAN": 0.06, "initial-state_shift_in_r²SCAN_eV": 0.2, "of_which_the_change_from_the_perfect_film_eV": 0.13, "shift_with_the_hole_eV": {"r²SCAN": -0.37, "LAK": -0.44, "HSE06": -0.36}}], "other_atoms_within_4_Å": {"columns": "the atom (and its neighbours), its distance from the defect in Å, its initial-state shift in r²SCAN, and the change in that from the perfect film, in eV", "rows": ["O 124 (In3Zn, was In2Zn) 2.52 -0.10 -0.06", "O 89 (In2Ga2, was InGa2) 2.59 0.05 0.15", "O 158 (In2Ga) 2.62 -0.12 -0.04", "O 114 (In3Ga) 2.69 0.42 0.24", "O 131 (In2GaZn) 2.78 0.57 0.20", "In 28 (5 O) 2.79 0.44 0.13", "O 140 (InGaZn) 2.93 0.06 -0.07", "Ga 40 (4 O) 3.04 0.20 0.15", "Zn 69 (4 O) 3.19 0.37 0.18", "In 30 (5 O) 3.23 0.12 -0.04", "Zn 61 (4 O) 3.29 -0.05 0.12", "O 134 (In3Zn) 3.30 0.14 0.00", "O 79 (In2GaZn) 3.39 -0.27 -0.17", "O 167 (In2Ga) 3.41 -0.13 0.05", "O 121 (In2Ga, was In3Ga) 3.45 -0.26 -0.07", "O 74 (In2Ga) 3.51 0.28 -0.10", "O 145 (InGa2) 3.51 0.16 0.02", "O 153 (In4) 3.55 0.18 0.10", "In 3 (5 O) 3.65 0.29 0.06", "O 88 (In2Ga) 3.74 0.48 0.06", "In 25 (6 O) 3.80 -0.04 0.07", "O 80 (In2Zn) 3.85 -0.30 0.03", "O 105 (InGaZn) 3.99 -0.10 -0.06"]}, "initial-state_shifts_in_r²SCAN_of_the_cell's_98_O": {"mean_change_from_the_perfect_film_of_the_17_within_4_Å_eV": -0.01, "greatest_eV": {"here": 1.07, "at_the_same_sites_in_the_perfect_film": 1.22}, "number_over_+0.8_eV": {"here": 1, "at_the_same_sites_in_the_perfect_film": 1}}, "rough_addition_to_the_shifts_beside_the_defect_if_it_were_alone,_with_no_background_or_free_carriers,_as_a_point_charge_in_the_film's_calculated_static_permittivity_eV": -0.19, "mean_seconds_for_one_hole_on_16_vCPUs,_with_the_last_two_starting_from_r²SCAN's_orbitals": {"the start in PBEsol": 256, "r²SCAN": 478, "LAK": 655, "HSE06": 2815}, "run_times": ["r²SCAN ground state, with core levels and field gradients, in VASP, 2 runs (171 atoms): 487 to 550 s each on 16 vCPUs (AMD EPYC, Intel Xeon).", "single points with a core hole in r²SCAN, then LAK, then HSE06, in VASP, 4 runs (171 atoms): 3,820 to 4,572 s each on 16 vCPUs (AMD EPYC).", "LAK ground state, with core levels and field gradients, in VASP (171 atoms): 668 s on 16 vCPUs (Intel Xeon).", "HSE06 ground state, with core levels and field gradients, in VASP (171 atoms): 3,219 s on 16 vCPUs (AMD EPYC)."]}